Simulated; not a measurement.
{"formula": "RbPtOsO6", "space_group": "Imma", "property": "Bader charges", "method": {"name": "r²SCAN, with Bader's analysis of the density", "program": "our DFT code", "known_error": "In our tests on over 100 crystals, our DFT code's and VASP's mean charges of an element differed by 0.01 e in the median, and by about 0.3 e at most, in perchlorates, where our DFT code's match a calculation with all the electrons."}, "notes": ["Sites are numbered by element in the order of the structure's list, and are given only where an element's atoms differ by 0.05 e or more.", "A Bader charge is not an oxidation state: in a salt it's usually smaller, and in an alloy it also counts how the atoms share the space.", "Our own script averages the atoms' charges, and gives any maximum of the density on a bond between two like atoms of a non-metal or metalloid to those atoms.", "Electrons between the atoms, as in an electride, count as an atom's unless the density has a maximum there.", "The values leave out spin–orbit coupling.", "The remaining notes are on the crystal's structure and ground state.", "Without a U, r²SCAN can turn an insulating oxide or halide with moments into a metal.", "r²SCAN can give a metal moments that are too large, or that the real one lacks, and can choose the wrong order."], "caution": "The crystal's structure or ground state is in some doubt; see the notes after the results.", "structure": {"cell": {"a": 7.039, "b": 7.231, "c": 10.043}, "sites": [["Rb", "4e", 0, 0.25, 0.6299], ["Pt", "4c", 0.25, 0.25, 0.25], ["Os", "4a", 0, 0, 0], ["O", "4e", 0, 0.25, 0.3359], ["O", "4e", 0, 0.25, 0.954], ["O", "16j", 0.189, 0.0414, 0.1274]], "relaxed_in": "r²SCAN", "starting_structure": "a calculated one from the Alexandria database"}, "values": {"mean_charges_e": {"Rb": 0.91, "Pt": 1.8, "Os": 2.73, "O": -0.91}, "charges_of_unlike_sites_e": {"O1": -0.83, "O2": -0.96, "O3": -0.91}, "mean_basin_volumes_Å3": {"Rb": 27.4, "Pt": 12.2, "Os": 9.5, "O": 13.1}}, "ground_state": {"method": "r²SCAN", "program": "our DFT code", "energy_above_hull_meV_per_atom": 47, "magnetic_order": "ferromagnetic", "kind_of_order_is_decided_in_this_method": false}, "notes_on_the_results": {"notes": ["The remaining notes are on the crystal's structure and ground state.", "The magnetic order is undecided, since the lowest states are too close to rank with confidence."]}, "run_times": {"this_property": ["Our DFT code, r²SCAN single point with Bader charges (18 atoms, 384 k-points, spin-polarised): 67 s on 16 vCPUs (Intel Xeon)."]}}